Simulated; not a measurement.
{"formula": "LuAgSe2", "space_group": "P-3m1", "property": "spin–orbit splittings at the band edges", "method": {"name": "r²SCAN with spin–orbit coupling", "program": "dft", "known_error": "In our tests on 11 semiconductors with no atom heavier than tellurium, r²SCAN's split-off energies were typically 5% under the measured ones (in Carrier and Wei, arXiv:cond-mat/0403409), while its gaps are usually too narrow, and its spin splittings have had only one test against measurement (Sakano et al., arXiv:1205.3005)."}, "notes": ["The bands, and so the gap, were made self-consistent with spin–orbit coupling, with no atom moved.", "The crystal has an inversion, which with time reversal keeps every level twofold, so no band's spins are split.", "Coordinates of k are in the reciprocal axes of the conventional cell.", "The remaining notes are on the crystal's structure and ground state.", "r²SCAN puts Cu's and Ag's filled d levels too high, so such a compound's gap is typically 0.6 to 1.1 eV too narrow, and can close."], "values": {"r²SCAN_gap_without_the_coupling_eV": 1.57, "r²SCAN_gap_with_the_coupling_eV": 1.44, "valence_top_at": "A", "conduction_bottom_at": "near k = (0, 0.47, 0.42)", "valence_spin_splitting_meV": 0, "valence_spin_splitting_coefficient_α_eV_Å": 0, "conduction_spin_splitting_meV": 0, "conduction_spin_splitting_coefficient_α_eV_Å": 0}, "structure": {"cell": {"a": 4.01, "c": 6.676}, "sites": [["Ag", "1a", 0, 0, 0], ["Lu", "1b", 0, 0, 0.5], ["Se", "2d", "1/3", "2/3", 0.2605]], "relaxed_in": "r²SCAN", "starting_structure": "a calculated one from the Alexandria database"}, "ground_state": {"method": "r²SCAN", "program": "dft", "energy_above_hull_meV_per_atom": 10, "magnetic_order": "none"}, "notes_on_the_results": {"notes": ["Without the coupling, neither edge is a threefold level that lies clear of the other bands, so no split-off energy is given."]}, "run_times": {"this_property": ["r²SCAN+SOC single point with band energies (4 atoms, 144 k-points, with a search for the band edges over many further k-points): 8 s on 16 vCPUs (Intel Xeon)."]}}